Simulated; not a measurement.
{"formula": "PbGaBrCl4", "space_group": "C2/m", "property": "refractive index and optical absorption", "method": {"name": "r²SCAN with spin–orbit coupling, by independent particles, with the shift that would give HSE06's gap without the coupling, and without excitons, local fields or phonons", "program": "dft", "known_error": "In our tests it missed 15 measured gaps of compounds of Tl, Pb or Bi by 0.4 eV on average, mostly too low, and eight refractive indices were 4% too high."}, "notes": ["Each transition is smeared by 0.1 eV, which limits how well an onset is placed.", "Local fields would lower the index and the absorption most for light polarised perpendicular to its layers. In our tests on four layered semiconductors, that index less the one within the layers was 0.2 to 0.6 too high, so a large birefringence may be half the real one, and a small one many times too small or of the wrong sign.", "In our tests on five halides of Tl or Pb, HSE06's gap with the coupling was 0.4 to 1.0 eV narrower than the measured one.", "The remaining notes are on the crystal's structure and ground state.", "Without spin–orbit coupling, the gap in r²SCAN+rVV10 of a halide of Tl or Pb is typically about 10% too narrow.", "With spin–orbit coupling a gap in r²SCAN+rVV10 is usually too narrow, so it needn't be nearer the real one than the gap without."], "values": {"refractive_index_at_long_wavelengths": 1.84, "electronic_permittivity": 3.39, "refractive_index_at_589_nm": 1.9, "refractive_index_at_589_nm_by_polarisation": {"along b": 1.85, "at 27° from a": 1.91, "at 50° from c": 1.95}, "birefringence_at_long_wavelengths": 0.091, "birefringence_at_589_nm": 0.105, "abbe_number": 19, "onset_of_direct_absorption_at_1_per_μm_eV": 4.03, "onset_above_band_gap_eV": 0.04, "onset_of_direct_absorption_at_10_per_μm_eV": 4.23, "direct_absorption_at_589_nm_per_μm": 0, "efficiency_of_an_ideal_solar_cell_0.5_μm_thick_by_direct_absorption_percent": 0.0}, "structure": {"cell": {"a": 11.52, "b": 9.194, "c": 9.511, "beta": 112.37}, "sites": [["Pb", "4i", 0.0629, 0, 0.2388], ["Ga", "4i", 0.3556, 0, 0.6519], ["Br", "4i", 0.1734, 0, 0.0205], ["Cl", "4i", 0.1583, 0, 0.6242], ["Cl", "4i", 0.3439, 0, 0.4173], ["Cl", "8j", 0.0372, 0.3165, 0.2144]], "relaxed_in": "r²SCAN+rVV10", "starting_structure": "a calculated one from the Alexandria database"}, "ground_state": {"method": "r²SCAN+rVV10", "program": "dft", "energy_above_hull_meV_per_atom": 43, "magnetic_order": "none"}, "notes_on_the_results": {"notes": ["Every transition is moved up by 0.57 eV, which without the coupling would make the least direct gap 4.47 eV, as in HSE06. The coupling narrows r²SCAN's least direct gap by 0.44 eV, to 3.46 eV, which the shift makes 4.03 eV. It narrows r²SCAN's band gap by 0.44 eV, and the same change turns the 4.43 eV in HSE06 into 3.99 eV.", "The polarisations' onsets lie close together: their spread, from where one reaches 1 per μm to where all do, is 0.02 eV.", "Up to 11 eV, the mean ε₂, smoothed by 0.1 eV, has peaks of 2.5 at 4.7 eV, 3.1 at 5.6 eV, 3.4 at 6.9 eV and 2.9 at 9.7 eV.", "Without the coupling, by the same functional and shift, absorption would reach 1 per μm at 4.47 eV, which is 0.04 eV above its band gap of 4.43 eV; the spread between polarisations would be 0.15 eV; the index at 589 nm would be 1.87; the Abbe number would be 22.9; a film's efficiency would be 0.0%."]}, "run_times": {"this_property": ["r²SCAN single point (14 atoms, 18 k-points): 14 s on 4 vCPUs (Intel Xeon).", "r²SCAN single point (14 atoms, 100 k-points): 9 s on 16 vCPUs (Intel Xeon).", "r²SCAN single point with band energies, 3 runs (14 atoms, 18 k-points): from 11 s (bands at 74 k-points) to 12 s (bands at 80 k-points) on 16 vCPUs (Intel Xeon), summing to 34 s.", "HSE06 single point with band energies (14 atoms, 12 k-points, bands at 4 k-points): 11 s on 16 vCPUs (AMD EPYC).", "r²SCAN+SOC single point with band energies (14 atoms, 18 k-points, with a search for the band edges over many further k-points): 23 s on 16 vCPUs (Intel Xeon).", "r²SCAN+SOC single point with independent-particle optics (14 atoms, 75 k-points, 600-point k-mesh for the optics, 286 bands): 8.4 min on 16 vCPUs (Intel Xeon).", "r²SCAN single point with independent-particle optics (14 atoms, 75 k-points, 600-point k-mesh for the optics, 143 bands): 96 s on 16 vCPUs (Intel Xeon).", "r²SCAN single point with independent-particle optics (14 atoms, 45 k-points, 143 bands, k·p interpolation between the k-points): 3.5 min on 4 vCPUs (Intel Xeon).", "Together these used 3.3 vCPU-hours."]}}